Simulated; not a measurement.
{"formula": "Pb3TiO6", "space_group": "Cmc2_1", "property": "vacancy", "of": {"defect": "Pb vacancy", "charge": 0}, "method": {"name": "r²SCAN supercell, relaxed in a fixed cell", "program": "dft", "known_error": "In 25 pure metals the vacancy's energy was 0.3 eV from the measured one on average and up to 1.1 eV off, and five vacancies other than O's in compounds with a gap were 0.2 to 1.1 eV too low; no alloy or metallic compound was checked, and of magnetic compounds only two oxides, whose O vacancies were 0.3 and 0.9 eV too high."}, "notes": ["Only the neutral defect was calculated, though in a crystal with a gap a charged one may cost less.", "An element's sites are numbered in the order in which the structure lists them.", "The values leave out spin–orbit coupling.", "The remaining notes are on the crystal's structure and ground state.", "The gap in r²SCAN is typically 20 to 30% too narrow, by our tests."], "values": {"formation_energy_with_its_atom_put_in_its_element_eV": null, "element_as": null, "change_of_net_moment_muB": null}, "structure": {"cell": {"a": 9.422, "b": 12.106, "c": 5.428}, "sites": [["Pb", "4a", 0, 0.092, 0], ["Pb", "8b", 0.1904, 0.3976, 0.0466], ["Ti", "4a", 0, 0.2729, 0.5668], ["O", "4a", 0, 0.234, 0.2396], ["O", "4a", 0, 0.4166, 0.5878], ["O", "8b", 0.1464, 0.0172, 0.2752], ["O", "8b", 0.1466, 0.2148, 0.7567]], "relaxed_in": "r²SCAN", "starting_structure": "a calculated one from the Alexandria database"}, "ground_state": {"method": "r²SCAN", "program": "dft", "energy_above_hull_meV_per_atom": 105, "magnetic_order": "none"}, "notes_on_the_results": {"notes": ["Its energy isn't settled. Of the 45 atoms over 5.0 Å away, it moves 8 by more than the 0.5 Å that is allowed. The largest such move is O's 0.95 Å, so the supercell may be too small for it, or the crystal unstable. The crystal itself has a lower form, into which the defect lets it relax. With the atom put back, the supercell of 80 atoms relaxes to 23 meV per atom under the crystal, or 1.82 eV in all. There O has moved furthest, by 1.13 Å, and to within 0.1 Å the space group is P1. In a supercell of 80 atoms that repeats every 10.9 Å, the calculation gave 4.12 eV for the vacancy on Pb2, against fcc Pb (space group Fm-3m). The vacancy is set against the supercell relaxed without it, which lies 1.82 eV under the undistorted crystal. A lone vacancy's energy in this crystal may be very different, so nothing here counts as a value. A learned potential (PET-OMat) finds the crystal itself ready to distort, as DFT does, so DFT started from the undistorted crystal. There was no general search for other minima, and one may be lower. Four further starting structures for DFT, on one of the sites, had a new bond between two of the vacancy's anions. One of those gave the lowest form. Its lead over the other forms may include the crystal's own gain. Such a starting structure might lower another site too."]}, "run_times": {"this_property": ["The learned potential PET-OMat, relaxations of a supercell with a vacancy (79 atoms, 2 defect positions): 2.2 min on 16 vCPUs (AMD EPYC).", "r²SCAN relaxation in a fixed cell, 2 runs (79 atoms, 6 k-points): 4.2 min (22 steps) and 4.8 min (16 steps) on 4 vCPUs (Intel Xeon 6975P-C).", "r²SCAN single point, 6 runs: from 9 s (20 atoms, 24 k-points) to 9.0 min (79 atoms, 6 k-points, spin-polarised) on 4 vCPUs, summing to 15 min.", "r²SCAN single point (79 atoms, 3×3×3 k-mesh): 79 s on 16 vCPUs (AMD EPYC).", "r²SCAN relaxation in a fixed cell, 5 runs (6 k-points): from 1.9 min (79 atoms, 15 steps) to 3.6 min (79 atoms, 23 steps) on 16 vCPUs, summing to 13 min.", "r²SCAN single point, 11 runs: from 39 s (79 atoms, 6 k-points, spin-polarised) to 95 s (80 atoms, 3×3×3 k-mesh) on 16 vCPUs, summing to 12 min.", "Together these used 9.2 vCPU-hours.", "Its runs, timed or not, include those on the perfect crystal, but not any shared ones behind its element's energy."]}}